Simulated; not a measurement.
{"formula": "Hg4CdTeSe4", "space_group": "I-4m2", "property": "surface energy and work function", "of": {"face": "(0 0 1)", "terminations": ["half a plane of Hg, with Se at 1.51 Å and Cd at 2.98 Å beneath it as cut", "half a plane of Hg, with Se at 1.51 Å, Hg at 3.03 Å and Te at 4.75 Å beneath it as cut"]}, "method": {"name": "r²SCAN+rVV10 on a slab", "program": "dft", "known_error": "In our r²SCAN tests, work functions were 0.2 eV too low on average and up to 0.7 (37 faces of 16 crystals), and five elements' mean surface energies within 21% of measurement; compounds' are untested."}, "notes": ["The surface stress is rough: in our test on one face of a metal, it went from 0.8 to 1.9 N/m with the mesh and the thickness.", "The cut leaves half of one plane on each side, and a face that ends in a whole plane can have very different values.", "The cut breaks 10.3 Hg–Se (2.67 Å) bonds per nm², for the two new faces together.", "The slab's two sides differ, so its energy and stress are their means, and any pair of numbers is in the order of the terminations.", "The slab is bare and stoichiometric. A learned potential (PET-OMat) chose its cut and starting positions, from which r²SCAN+rVV10 relaxed it, with its middle held. A reconstruction may have been missed, and no other thickness was tried.", "The values leave out spin–orbit coupling."], "caution": "Some of these results are doubtful; see the notes after them.", "structure": {"cell": {"a": 4.404, "c": 30.912}, "sites": [["Hg", "4e", 0, 0, 0.1942], ["Hg", "4e", 0, 0, 0.4037], ["Cd", "2a", 0, 0, 0], ["Te", "2c", 0, 0.5, 0.25], ["Se", "4f", 0, 0.5, 0.0476], ["Se", "4f", 0, 0.5, 0.6452]], "relaxed_in": "r²SCAN+rVV10", "starting_structure": "a calculated one, made by putting other elements into a structure from the Materials Project or the Crystallography Open Database and relaxing it with the learned potential PET-OMat", "slab": {"atoms": 20, "thickness_A": 15.5, "surface_cell": {"a": 6.23, "b": 6.23, "gamma": 90.0}}}, "values": {"mean_surface_energy_J_per_m2": 0.26, "work_function_eV": null, "mean_tensile_surface_stress_averaged_over_directions_N_per_m": 0.2, "outer_atoms_move_out_from_slab_middle_A": [{"Hg": -1.29}, {"Hg": -1.28}]}, "ground_state": {"method": "r²SCAN+rVV10", "program": "dft", "energy_above_hull_meV_per_atom": 23, "magnetic_order": "none"}, "notes_on_the_results": {"notes": ["The crystal has next to no gap, but the slab has one of 0.59 eV, and its Fermi level is taken at the middle of that. So its levels are unreliable, and aren't given as values.", "Relaxing moves Hg atoms by up to 1.3 Å, so the values are of a face that has rearranged, and may no longer end as it was cut.", "The atoms of so soft a crystal can stay where the learned potential left them, with forces under the limit, so the outer atoms' moves are unsure.", "Another cut of this face gives 0.24 J/m², as the mean of its two sides.", "The remaining notes are on the crystal's structure and ground state.", "The ground state's bands, in r²SCAN+rVV10, touch or overlap only slightly, and that functional can close a real gap."]}, "run_times": {"this_property": ["The learned potential PET-OMat, first guess at the structure, which DFT may not use (10 atoms): 13 s on 4 vCPUs (Intel Xeon).", "The learned potential PET-OMat, screening and relaxations of candidate slabs, 3 runs (at most 112 atoms): from 46 s (1 face) to 6.5 min (14 faces) on 16 vCPUs, summing to 8.8 min.", "r²SCAN+rVV10 relaxation in a fixed cell, 3 runs (cell with vacuum): from 51 s (20 atoms, 36 k-points, 5 steps) to 2.7 min (20 atoms, 36 k-points, 6 steps) on 16 vCPUs, summing to 4.9 min.", "r²SCAN+rVV10 single point, 3 runs (cell with vacuum): from 54 s (20 atoms, 81 k-points) to 2.3 min (30 atoms, 52 k-points) on 16 vCPUs, summing to 4.6 min.", "r²SCAN+rVV10 single point, 3 runs: from 4.7 min (10 atoms, 810 k-points) to 10 min (10 atoms, 780 k-points) on 4 vCPUs, summing to 21 min.", "r²SCAN+rVV10 single point, 2 runs (cell with vacuum): 6 s (30 atoms, 52 k-points) and 8 s (50 atoms, 27 k-points) on one H100 GPU.", "r²SCAN+rVV10 single point with band energies, 3 runs (cell with vacuum): from 1.9 min (20 atoms, 81 k-points, bands at 20 k-points) to 6.8 min (50 atoms, 27 k-points, bands at 10 k-points) on 16 vCPUs (Intel Xeon), summing to 11 min.", "r²SCAN+rVV10 relaxation in a fixed cell, 2 runs (cell with vacuum, 6 steps): 8 s (30 atoms, 27 k-points) and 10 s (50 atoms, 12 k-points) on one H100 GPU.", "Together these used 9.1 vCPU-hours and 32 s of an H100.", "These runs were for 5 cuts of its faces together."]}}